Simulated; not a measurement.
{"formula": "Na2MgSn2S6", "space_group": "C2/m", "property": "orbital make-up of the electronic states", "method": {"name": "r²SCAN, with Löwdin's projections of the states", "program": "our DFT code", "known_error": "In our tests on 61 crystals, our DFT code and VASP agreed within 0.05 eV on a centre and 1 point on a share nine times in ten, but another choice of orbitals often changes a share by 10 to 60% of itself, and typically moves a centre by 0.1 eV, or by 0.3 for an early metal's d and 0.7 for a metal's p."}, "notes": ["Our DFT code projects the states on free atoms' orbitals, made orthogonal by Löwdin's method, and our own script averages over energy, so counts and shares are approximate.", "A shell's centre is the mean energy of the middle 80% of its filled states, over all its element's atoms, and its marks are the means around their 10% and 90% points. Its count includes its share of the bonds, so a formally empty shell has one too.", "Energies are from the valence-band top, and states are counted down to −17 eV. A shell may have gaps between its marks, so its centre is a mean and needn't be a level. Weight in a distant band can pull a mark far out, and the centre too.", "The shares of the highest filled and the lowest empty state are means over any states that are degenerate with them. Those within 0.3 eV can differ, since a flatter band nearby can outweigh that state.", "The rest of the states lies in shells that aren't named, such as most elements' outer s, or in no orbital, as between the atoms. Most metals' empty p shells aren't projected on, so their neighbours' counts and shares take in part of that weight.", "These states are calculated without spin–orbit coupling, which would split Sn 5p.", "The remaining notes are on the crystal's structure and ground state.", "The gap in r²SCAN is typically 20 to 30% too narrow, by our tests."], "values": {"filled_shells": {"Sn 5s": {"electrons_per_atom": 1.1, "centre_eV": -7.43, "lower_mark_eV": -13.0, "upper_mark_eV": -5.5}, "Sn 5p": {"electrons_per_atom": 2.0, "centre_eV": null, "lower_mark_eV": null, "upper_mark_eV": -1.9}, "S 3p": {"electrons_per_atom": 4.9, "centre_eV": -1.63, "lower_mark_eV": -4.2, "upper_mark_eV": -0.3}}, "shares_within_0.3_eV_of_the_valence_band_top_percent": {"S 3p": 98, "Sn 5p": 1, "the rest": 2}, "shares_within_0.3_eV_of_the_conduction_band_bottom_percent": {"S 3p": 49, "Sn 5s": 37, "Sn 5p": 1, "the rest": 13}, "shares_of_the_highest_filled_state_percent": {"S 3p": 98, "the rest": 2}, "shares_of_the_lowest_empty_state_percent": {"S 3p": 47, "Sn 5s": 37, "Sn 5p": 1, "the rest": 15}}, "structure": {"cell": {"a": 6.449, "b": 11.175, "c": 7.113, "beta": 107.79}, "sites": [["Na", "4g", 0, 0.165, 0], ["Mg", "2c", 0, 0, 0.5], ["Sn", "4h", 0, 0.3321, 0.5], ["S", "4i", 0.2681, 0, 0.2918], ["S", "8j", 0.2398, 0.1717, 0.7142]], "relaxed_in": "r²SCAN", "starting_structure": "a calculated one from the Alexandria database"}, "ground_state": {"method": "r²SCAN", "program": "our DFT code", "energy_above_hull_meV_per_atom": 0, "magnetic_order": "none"}, "notes_on_the_results": {"notes": ["Part of Sn 5p lies far down, among the s bands, which pull its lower mark down to −12.1 eV, and can pull its centre too, which comes out at −5.61 eV, so neither is given as a value."]}, "run_times": {"this_property": ["Our DFT code, r²SCAN single point with density of states (11 atoms, 100 k-points, 968-point k-mesh for the density of states): 30 s on 16 vCPUs (Intel Xeon)."]}}